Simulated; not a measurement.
{"series": "Responses to fields and strains: ZnO with n Ca on cation sites, in a cell of 48 formula units, as a film at +3% strain", "what_changes": "the number n", "about": "These values are gathered from the members' own records, and the series may have further members that aren't given here. A pair of members is compared in the methods that have both. The methods disagree on it if two put it in opposite orders, each by more than any stated margin, and it's otherwise too close to tell if one is within that margin. Signs are counted likewise. A percentage is null where the mean size is within the margin. Agreement between methods doesn't show that they're right.", "quantities": [{"quantity": "the wurtzite phase's static permittivity along c", "methods_and_checks": ["DFT, for one domain at 0 K, from structures that the learned potential PET-MAD proposed. Each functional has its own relaxations. Against measurements, the static permittivity of stress-free cells in r²SCAN+rVV10 had errors of +12 to +18% (2 values) in ZnO and its alloys."], "members": [{"member": "n = 0 (Zn48O48)", "r²SCAN+rVV10": 10.43, "r²SCAN": 10.49, "PBEsol": 11.67, "LDA": 10.9}, {"member": "n = 4 (Zn44Ca4O48)", "r²SCAN+rVV10": 10.84, "r²SCAN": 10.92, "PBEsol": 11.92, "LDA": 11.22}, {"member": "n = 12 (Zn36Ca12O48)", "r²SCAN+rVV10": 11.44, "r²SCAN": 11.52, "PBEsol": 12.44, "LDA": 11.76}], "agreement": {"margin": 0.05, "all methods": {"on_each_member's_sign": {"agree": 3, "disagree": 0}, "on_each_pair's_order": {"agree": 3, "disagree": 0}}, "r²SCAN against r²SCAN+rVV10": {"on_each_member's_sign": {"agree": 3, "disagree": 0}, "on_each_pair's_order": {"agree": 3, "disagree": 0}, "mean_difference": 0.0733, "mean_absolute_difference_as_percent_of_the_mean_size": 0.7, "mean_absolute_difference_in_changes_between_members_as_percent_of_their_mean_size": 2.0}, "PBEsol against r²SCAN+rVV10": {"on_each_member's_sign": {"agree": 3, "disagree": 0}, "on_each_pair's_order": {"agree": 3, "disagree": 0}, "mean_difference": 1.11, "mean_absolute_difference_as_percent_of_the_mean_size": 10.1, "mean_absolute_difference_in_changes_between_members_as_percent_of_their_mean_size": 23.8}, "LDA against r²SCAN+rVV10": {"on_each_member's_sign": {"agree": 3, "disagree": 0}, "on_each_pair's_order": {"agree": 3, "disagree": 0}, "mean_difference": 0.39, "mean_absolute_difference_as_percent_of_the_mean_size": 3.6, "mean_absolute_difference_in_changes_between_members_as_percent_of_their_mean_size": 14.9}}}, {"quantity": "the wurtzite phase's e33, in C/m²", "methods_and_checks": ["DFT, for one domain at 0 K, from structures that the learned potential PET-MAD proposed. Each functional has its own relaxations. Against measurements, the constants e of stress-free cells in r²SCAN+rVV10 had errors of +9 to +43% (3 values) in ZnO and its alloys."], "members": [{"member": "n = 0 (Zn48O48)", "r²SCAN+rVV10": 1.83, "r²SCAN": 1.77, "PBEsol": 1.71, "LDA": 1.79}, {"member": "n = 4 (Zn44Ca4O48)", "r²SCAN+rVV10": 2.0, "r²SCAN": 1.93, "PBEsol": 1.91, "LDA": 2.0}, {"member": "n = 12 (Zn36Ca12O48)", "r²SCAN+rVV10": 2.09, "r²SCAN": 2.0, "PBEsol": 2.02, "LDA": 2.11}], "agreement": {"margin": 0.015, "all methods": {"on_each_member's_sign": {"agree": 3, "disagree": 0}, "on_each_pair's_order": {"agree": 3, "disagree": 0}}, "r²SCAN against r²SCAN+rVV10": {"on_each_member's_sign": {"agree": 3, "disagree": 0}, "on_each_pair's_order": {"agree": 3, "disagree": 0}, "mean_difference": -0.0733, "mean_absolute_difference_as_percent_of_the_mean_size": 3.7, "mean_absolute_difference_in_changes_between_members_as_percent_of_their_mean_size": 11.5}, "PBEsol against r²SCAN+rVV10": {"on_each_member's_sign": {"agree": 3, "disagree": 0}, "on_each_pair's_order": {"agree": 3, "disagree": 0}, "mean_difference": -0.0933, "mean_absolute_difference_as_percent_of_the_mean_size": 4.7, "mean_absolute_difference_in_changes_between_members_as_percent_of_their_mean_size": 19.2}, "LDA against r²SCAN+rVV10": {"on_each_member's_sign": {"agree": 3, "disagree": 0}, "on_each_pair's_order": {"agree": 3, "disagree": 0}, "mean_difference": -0.00667, "mean_absolute_difference_as_percent_of_the_mean_size": 1.0, "mean_absolute_difference_in_changes_between_members_as_percent_of_their_mean_size": 23.1}}}, {"quantity": "the wurtzite phase's d33 with its plane clamped, in pm/V", "methods_and_checks": ["DFT, for one domain at 0 K, from structures that the learned potential PET-MAD proposed. Each functional has its own relaxations. Against measurements, the constants d of stress-free cells in r²SCAN+rVV10 had errors of +71 to +122% (2 values) in ZnO and its alloys."], "members": [{"member": "n = 0 (Zn48O48)", "r²SCAN+rVV10": 11.49, "r²SCAN": 11.07, "PBEsol": 10.74, "LDA": 10.22}, {"member": "n = 4 (Zn44Ca4O48)", "r²SCAN+rVV10": 14.36, "r²SCAN": 13.85, "PBEsol": 14.07, "LDA": 13.38}, {"member": "n = 12 (Zn36Ca12O48)", "r²SCAN+rVV10": 18.06, "r²SCAN": 17.04, "PBEsol": 17.7, "LDA": 16.97}], "agreement": {"margin": 0.05, "all methods": {"on_each_member's_sign": {"agree": 3, "disagree": 0}, "on_each_pair's_order": {"agree": 3, "disagree": 0}}, "r²SCAN against r²SCAN+rVV10": {"on_each_member's_sign": {"agree": 3, "disagree": 0}, "on_each_pair's_order": {"agree": 3, "disagree": 0}, "mean_difference": -0.65, "mean_absolute_difference_as_percent_of_the_mean_size": 4.4, "mean_absolute_difference_in_changes_between_members_as_percent_of_their_mean_size": 9.1}, "PBEsol against r²SCAN+rVV10": {"on_each_member's_sign": {"agree": 3, "disagree": 0}, "on_each_pair's_order": {"agree": 3, "disagree": 0}, "mean_difference": -0.467, "mean_absolute_difference_as_percent_of_the_mean_size": 3.2, "mean_absolute_difference_in_changes_between_members_as_percent_of_their_mean_size": 7.0}, "LDA against r²SCAN+rVV10": {"on_each_member's_sign": {"agree": 3, "disagree": 0}, "on_each_pair's_order": {"agree": 3, "disagree": 0}, "mean_difference": -1.11, "mean_absolute_difference_as_percent_of_the_mean_size": 7.6, "mean_absolute_difference_in_changes_between_members_as_percent_of_their_mean_size": 4.4}}}, {"quantity": "the wurtzite phase's thickness coupling kt², in %", "methods_and_checks": ["DFT, for one domain at 0 K, from structures that the learned potential PET-MAD proposed. Each functional has its own relaxations. This quantity wasn't checked against measurements in ZnO."], "members": [{"member": "n = 0 (Zn48O48)", "r²SCAN+rVV10": 18.6, "r²SCAN": 17.5, "PBEsol": 15.1, "LDA": 15.9}, {"member": "n = 4 (Zn44Ca4O48)", "r²SCAN+rVV10": 23.0, "r²SCAN": 21.6, "PBEsol": 20.3, "LDA": 21.2}, {"member": "n = 12 (Zn36Ca12O48)", "r²SCAN+rVV10": 27.1, "r²SCAN": 25.0, "PBEsol": 24.5, "LDA": 25.5}], "agreement": {"margin": 0.15, "all methods": {"on_each_member's_sign": {"agree": 3, "disagree": 0}, "on_each_pair's_order": {"agree": 3, "disagree": 0}}, "r²SCAN against r²SCAN+rVV10": {"on_each_member's_sign": {"agree": 3, "disagree": 0}, "on_each_pair's_order": {"agree": 3, "disagree": 0}, "mean_difference": -1.53, "mean_absolute_difference_as_percent_of_the_mean_size": 6.7, "mean_absolute_difference_in_changes_between_members_as_percent_of_their_mean_size": 11.8}, "PBEsol against r²SCAN+rVV10": {"on_each_member's_sign": {"agree": 3, "disagree": 0}, "on_each_pair's_order": {"agree": 3, "disagree": 0}, "mean_difference": -2.93, "mean_absolute_difference_as_percent_of_the_mean_size": 12.8, "mean_absolute_difference_in_changes_between_members_as_percent_of_their_mean_size": 10.6}, "LDA against r²SCAN+rVV10": {"on_each_member's_sign": {"agree": 3, "disagree": 0}, "on_each_pair's_order": {"agree": 3, "disagree": 0}, "mean_difference": -2.03, "mean_absolute_difference_as_percent_of_the_mean_size": 8.9, "mean_absolute_difference_in_changes_between_members_as_percent_of_their_mean_size": 12.9}}}, {"quantity": "the wurtzite phase's C33, in GPa", "methods_and_checks": ["DFT, for one domain at 0 K, from structures that the learned potential PET-MAD proposed. Each functional has its own relaxations. Against measurements, the stiffness of stress-free cells in r²SCAN+rVV10 had errors of −19 to +14% (5 values) in ZnO and its alloys."], "members": [{"member": "n = 0 (Zn48O48)", "r²SCAN+rVV10": 160.0, "r²SCAN": 160.0, "PBEsol": 159.0, "LDA": 175.0}, {"member": "n = 4 (Zn44Ca4O48)", "r²SCAN+rVV10": 139.0, "r²SCAN": 139.0, "PBEsol": 136.0, "LDA": 149.0}, {"member": "n = 12 (Zn36Ca12O48)", "r²SCAN+rVV10": 116.0, "r²SCAN": 117.0, "PBEsol": 114.0, "LDA": 124.0}], "agreement": {"margin": 1.5, "all methods": {"on_each_member's_sign": {"agree": 3, "disagree": 0}, "on_each_pair's_order": {"agree": 3, "disagree": 0}}, "r²SCAN against r²SCAN+rVV10": {"on_each_member's_sign": {"agree": 3, "disagree": 0}, "on_each_pair's_order": {"agree": 3, "disagree": 0}, "mean_difference": 0.333, "mean_absolute_difference_as_percent_of_the_mean_size": 0.2, "mean_absolute_difference_in_changes_between_members_as_percent_of_their_mean_size": 2.3}, "PBEsol against r²SCAN+rVV10": {"on_each_member's_sign": {"agree": 3, "disagree": 0}, "on_each_pair's_order": {"agree": 3, "disagree": 0}, "mean_difference": -2.0, "mean_absolute_difference_as_percent_of_the_mean_size": 1.4, "mean_absolute_difference_in_changes_between_members_as_percent_of_their_mean_size": 4.5}, "LDA against r²SCAN+rVV10": {"on_each_member's_sign": {"agree": 3, "disagree": 0}, "on_each_pair's_order": {"agree": 3, "disagree": 0}, "mean_difference": 11.0, "mean_absolute_difference_as_percent_of_the_mean_size": 8.0, "mean_absolute_difference_in_changes_between_members_as_percent_of_their_mean_size": 15.9}}}]}